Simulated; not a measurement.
{"formula": "Mg2Ir2Zn", "space_group": "P4/mbm", "property": "relaxed structure and formation energy", "method": {"name": "r²SCAN", "program": "our DFT code", "known_error": "On alloys and other crystals with few anions or none in our tests, it missed measured formation enthalpies by 0.05 eV per atom and volumes by 1.5% on average. Its competing phases and elements may have used any of our builds. Put on one zero, their energies agreed within 0.13 meV per atom in nine of ten, but about one magnetic run in fifty ended in another state."}, "notes": ["A learned potential took the relaxation's first steps, and DFT finished it. No distortion of lower symmetry was looked for, except any that an order of spins or orbitals brings, so the crystal may be unstable against one.", "The values with spin–orbit coupling rest on a further run, with no atom moved and the spins started along c. All the others leave it out. In our tests on six compounds, our DFT code and VASP differed by 0.01 eV per atom on average in the coupling's effect on the formation energy.", "The hull is built from a list of measured and predicted phases of these elements, in the same method. Most of those were relaxed by a learned potential and then loosely by DFT, which in a few left the potential's cell as it was.", "In our tests the cohesive energies of 22 transition metals missed by 0.4 eV per atom on average, and a compound carries its elements' errors in proportion.", "The states at the Fermi level are averaged over about 0.1 eV.", "The formation energy is relative to hcp Mg, fcc Ir and hcp Zn.", "Our list of phases has no other structure of this formula, so none was compared."], "caution": "Some of these results are doubtful; see the notes after them.", "structure": {"cell": {"a": 6.391, "c": 4.05}, "sites": [["Mg", "4g", 0.1662, 0.6662, 0], ["Ir", "4h", 0.3624, 0.8624, 0.5], ["Zn", "2b", 0, 0, 0.5]], "relaxed_in": "r²SCAN", "before_relaxation": {"source": "a calculated one from the Alexandria database", "space_group": "P4/mbm", "cell": {"a": 6.479, "c": 4.044}, "sites": [["Mg", "4g", 0.1654, 0.6654, 0], ["Ir", "4h", 0.3621, 0.8621, 0.5], ["Zn", "2b", 0, 0, 0.5]]}}, "values": {"formation_energy_eV_per_atom": -0.335, "energy_above_hull_meV_per_atom": 56, "cohesive_energy_eV_per_atom": 4.16, "band_gap_eV": 0.0, "states_at_fermi_level_per_eV_per_atom": 0.5, "unenhanced_sommerfeld_coefficient_mJ_per_K2_per_mol_of_atoms": 1.18, "density_g_per_cm3": 10.01, "volume_Å3_per_atom": 16.54, "magnetic_order": "ferromagnetic", "kind_of_order_is_decided_in_this_method": false, "net_moment_μB_per_formula_unit": 0.54, "formation_energy_with_spin_orbit_eV_per_atom": -0.316, "band_gap_with_spin_orbit_eV": 0.0, "states_at_fermi_level_with_spin_orbit_per_eV_per_atom": 0.53, "dimensions_of_bonding": 3, "is_polar": false, "nearest_neighbours_Å": {"Ir–Zn": 2.48, "Mg–Ir": 2.69}, "neighbours": {"Mg": "6 Ir (2 at 2.69 and 4 at 2.81 Å), 5 Mg (1 at 3.00 and 4 at 3.37 Å) and 4 Zn at 3.13 Å", "Ir": "2 Zn at 2.48 Å, 1 Ir at 2.49 Å and 6 Mg (2 at 2.69 and 4 at 2.81 Å)", "Zn": "4 Ir at 2.48 Å and 8 Mg at 3.13 Å [distorted cuboctahedron]"}, "lowest_mixture_of_other_formulas": [{"formula": "MgIrZn", "space_group": "Imma", "share_of_atoms": 0.6, "formation_energy_eV_per_atom": -0.384, "structure_is_by_analogy": true}, {"formula": "MgIr", "space_group": "Cmce", "share_of_atoms": 0.4, "formation_energy_eV_per_atom": -0.401, "structure_is_from": "the Materials Project"}], "energy_above_that_mixture_meV_per_atom": 56}, "notes_on_the_results": {"notes": ["The magnetic order is undecided, since the lowest states are too close to rank with confidence. DFT often gives a metal weak moments that the real one lacks, so this one's may not be real."]}, "run_times": {"relaxation_and_ground_state": ["The learned potential PET-MAD, first guess at the structure, which DFT may not use (10 atoms): 17 s on 4 vCPUs (AMD EPYC).", "Our DFT code, r²SCAN single point, 9 runs: from 8 s (10 atoms, 54 k-points, spin-polarised) to 31 s (10 atoms, 192 k-points, spin-polarised, light settings) on 4 vCPUs (AMD EPYC), summing to 2.9 min.", "Our DFT code, r²SCAN single point, 6 runs (20 atoms, spin-polarised): from 7 s (96 k-points, light settings) to 20 s (256 k-points) on 16 vCPUs, summing to 81 s.", "Our DFT code, r²SCAN relaxation, 3 runs (spin-polarised): from 15 s (10 atoms, 216 k-points, 6 steps) to 30 s (20 atoms, 256 k-points, 4 steps) on 16 vCPUs (AMD EPYC), summing to 61 s.", "Our DFT code, r²SCAN single point with band energies (10 atoms, 512 k-points, bands at 153 k-points, spin-polarised): 21 s on 16 vCPUs (AMD EPYC).", "Our DFT code, r²SCAN single point with density of states (10 atoms, 175 k-points, 1,400-point k-mesh for the density of states, spin-polarised): 8 s on 16 vCPUs (AMD EPYC).", "Our DFT code, r²SCAN+SOC single point with density of states (10 atoms, 175 k-points, 1,400-point k-mesh for the density of states): 40 s on 16 vCPUs (AMD EPYC).", "Together these used 69 vCPU-minutes."]}}